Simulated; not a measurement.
{"formula": "Sc4Zr3O12", "space_group": "P-1", "property": "orbital make-up of the electronic states", "method": {"name": "r²SCAN, with Löwdin's projections of the states", "program": "our DFT code", "known_error": "In our tests on 61 crystals, our DFT code and VASP agreed within 0.05 eV on a centre and 1 point on a share nine times in ten, but another choice of orbitals often changes a share by 10 to 60% of itself, and typically moves a centre by 0.1 eV, or by 0.3 for an early metal's d and 0.7 for a metal's p."}, "notes": ["Our DFT code projects the states on free atoms' orbitals, made orthogonal by Löwdin's method, and our own script averages over energy, so counts and shares are approximate.", "A shell's centre is the mean energy of the middle 80% of its filled states, over all its element's atoms, and its marks are the means around their 10% and 90% points. Its count includes its share of the bonds, so a formally empty shell has one too.", "What a shell has below the lowest energy that is counted, as in the 2s bands of N, O and F, is left out, so its count can be short.", "Energies are from the valence-band top, and states are counted down to −12 eV. A shell may have gaps between its marks, so its centre is a mean and needn't be a level. Weight in a distant band can pull a mark far out, and the centre too.", "The shares of the highest filled and the lowest empty state are means over any states that are degenerate with them. Those within 0.3 eV can differ, since a flatter band nearby can outweigh that state.", "The rest of the states lies in shells that aren't named, such as most elements' outer s, or in no orbital, as between the atoms. Most metals' empty p shells aren't projected on, so their neighbours' counts and shares take in part of that weight.", "The d shell of Sc is wide enough to take in part of the neighbours' states, so its weight in the filled states can be too high.", "The remaining notes are on the crystal's structure and ground state.", "The gap in r²SCAN is typically 20 to 30% too narrow, by our tests."], "values": {"filled_shells": {"Sc 3d": {"electrons_per_atom": 1.2, "centre_eV": -2.42, "lower_mark_eV": -3.7, "upper_mark_eV": -0.8}, "Zr 4d": {"electrons_per_atom": 1.7, "centre_eV": -3.02, "lower_mark_eV": -4.0, "upper_mark_eV": -1.2}, "O 2p": {"electrons_per_atom": 5.0, "centre_eV": -1.95, "lower_mark_eV": -3.7, "upper_mark_eV": -0.4}}, "shares_within_0.3_eV_of_the_valence_band_top_percent": {"O 2p": 95, "Sc 3d": 2, "Zr 4d": 1, "the rest": 2}, "shares_within_0.3_eV_of_the_conduction_band_bottom_percent": {"Zr 4d": 47, "Sc 3d": 41, "O 2p": 9, "the rest": 3}, "shares_of_the_highest_filled_state_percent": {"O 2p": 97, "Sc 3d": 1, "Zr 4d": 1, "the rest": 2}, "shares_of_the_lowest_empty_state_percent": {"Sc 3d": 46, "Zr 4d": 41, "O 2p": 10, "the rest": 3}}, "structure": {"cell": {"a": 6.165, "b": 6.194, "c": 12.251, "alpha": 99.39, "beta": 99.42, "gamma": 99.76}, "sites": [["Sc", "2i", 0.1051, 0.3227, 0.3192], ["Sc", "2i", 0.1071, 0.316, 0.821], ["Sc", "2i", 0.1778, 0.8586, 0.9456], ["Sc", "2i", 0.3626, 0.3954, 0.5938], ["Zr", "2i", 0.1855, 0.8587, 0.4435], ["Zr", "2i", 0.3605, 0.3882, 0.0946], ["Zr", "2i", 0.4937, 0.9958, 0.7513], ["O", "2i", 0.0744, 0.1766, 0.4599], ["O", "2i", 0.0807, 0.4291, 0.1596], ["O", "2i", 0.078, 0.4167, 0.659], ["O", "2i", 0.0834, 0.1807, 0.9618], ["O", "2i", 0.176, 0.8991, 0.7785], ["O", "2i", 0.1806, 0.9059, 0.2806], ["O", "2i", 0.3216, 0.5825, 0.4637], ["O", "2i", 0.3227, 0.5817, 0.9637], ["O", "2i", 0.4047, 0.0599, 0.0881], ["O", "2i", 0.4131, 0.0604, 0.5883], ["O", "2i", 0.4364, 0.326, 0.2886], ["O", "2i", 0.4405, 0.317, 0.7994]], "relaxed_in": "r²SCAN", "starting_structure": "a calculated one from the Materials Project"}, "ground_state": {"method": "r²SCAN", "program": "our DFT code", "energy_above_hull_meV_per_atom": 20, "magnetic_order": "none"}, "run_times": {"this_property": ["Our DFT code, r²SCAN single point with density of states (38 atoms, 75 k-points, 500-point k-mesh for the density of states): 2.8 min on 16 vCPUs (AMD EPYC)."]}}